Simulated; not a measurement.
{"formula": "Li2GeF6", "space_group": "P321", "property": "orbital make-up of the electronic states", "method": {"name": "r²SCAN, with Löwdin's projections of the states", "program": "our DFT code", "known_error": "In our tests on 61 crystals, our DFT code and VASP agreed within 0.05 eV on a centre and 1 point on a share nine times in ten, but another choice of orbitals often changes a share by 10 to 60% of itself, and typically moves a centre by 0.1 eV, or by 0.3 for an early metal's d and 0.7 for a metal's p."}, "notes": ["Our DFT code projects the states on free atoms' orbitals, made orthogonal by Löwdin's method, and our own script averages over energy, so counts and shares are approximate.", "A shell's centre is the mean energy of the middle 80% of its filled states, over all its element's atoms, and its marks are the means around their 10% and 90% points. Its count includes its share of the bonds, so a formally empty shell has one too.", "What a shell has below the lowest energy that is counted, as in the 2s bands of N, O and F, is left out, so its count can be short.", "Energies are from the valence-band top, and states are counted down to −12 eV, or −17 for Ge 4s. A shell may have gaps between its marks, so its centre is a mean and needn't be a level. Weight in a distant band can pull a mark far out, and the centre too.", "The shares of the highest filled and the lowest empty state are means over any states that are degenerate with them. Those within 0.3 eV can differ, since a flatter band nearby can outweigh that state.", "The remaining notes are on the crystal's structure and ground state.", "The gap of a halide in r²SCAN is typically 25 to 35% too narrow, by our tests."], "caution": "Some of these results are doubtful; see the notes after them.", "structure": {"cell": {"a": 8.371, "c": 4.566}, "sites": [["Li", "3e", 0.3664, 0, 0], ["Li", "3f", 0.7012, 0, 0.5], ["Ge", "1a", 0, 0, 0], ["Ge", "2d", "1/3", "2/3", 0.4908], ["F", "6g", 0.0968, 0.2053, 0.2216], ["F", "6g", 0.1288, 0.5788, 0.2676], ["F", "6g", 0.2235, 0.4611, 0.7132]], "relaxed_in": "r²SCAN", "starting_structure": "a measured one from the Crystallography Open Database"}, "values": {"filled_shells": {"Ge 4s": {"electrons_per_atom": 0.5, "centre_eV": -6.27, "lower_mark_eV": -6.4, "upper_mark_eV": -6.2}, "Ge 4p": {"electrons_per_atom": 0.7, "centre_eV": -3.58, "lower_mark_eV": -3.8, "upper_mark_eV": -2.6}, "F 2p": {"electrons_per_atom": 5.6, "centre_eV": -1.47, "lower_mark_eV": -3.9, "upper_mark_eV": -0.2}}, "shares_within_0.3_eV_of_the_valence_band_top_percent": {"F 2p": 100}, "shares_within_0.3_eV_of_the_conduction_band_bottom_percent": {"Ge 4s": 33, "F 2p": 20, "the rest": 46}, "shares_of_the_highest_filled_state_percent": {"F 2p": 100}, "shares_of_the_lowest_empty_state_percent": {"Ge 4s": 31, "F 2p": 18, "the rest": 51}}, "ground_state": {"method": "r²SCAN", "program": "our DFT code", "energy_above_hull_meV_per_atom": 0, "magnetic_order": "none"}, "notes_on_the_results": {"notes": ["The rest of the states lies in shells that aren't named, such as most elements' outer s, or in no orbital, as between the atoms. At the conduction-band bottom it is so large that the named shells are a poor description. Most metals' empty p shells aren't projected on, so their neighbours' counts and shares take in part of that weight."]}, "run_times": {"this_property": ["Our DFT code, r²SCAN single point with density of states (27 atoms, 96 k-points, 768-point k-mesh for the density of states): 41 s on 16 vCPUs (AMD EPYC)."]}}